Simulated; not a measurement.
{"formula": "MgMnAu2O6", "space_group": "C2/c", "property": "altermagnetism and spin splitting", "method": {"name": "r²SCAN+U (U = 1.7 eV on Mn)", "program": "dft", "known_error": "Its classing of a given order agreed with a second analysis for all 137 antiferromagnets in our tests, so it is as sure as the calculated order and structure."}, "notes": ["These values belong to the calculated collinear order, which may well not be the real one, and another order would have others.", "The values leave out spin–orbit coupling.", "The remaining notes are on the crystal's structure and ground state.", "In our tests on oxides, the gap in r²SCAN with a U missed measured ones by 0.5 eV on average, and was about as often too wide as too narrow.", "r²SCAN+U can choose the wrong magnetic order, or give one to a crystal that really has none."], "values": {"is_altermagnet": false, "largest_spin_moment_within_a_sphere_μB": 2.48}, "structure": {"cell": {"a": 10.067, "b": 9.324, "c": 5.038, "beta": 97.16}, "sites": [["Mg", "4e", 0, 0.0781, 0.25], ["Mn", "4e", 0, 0.7344, 0.25], ["Au", "8f", 0.2338, 0.3436, 0.2454], ["O", "8f", 0.1022, 0.3986, 0.9401], ["O", "8f", 0.1052, 0.0966, 0.9257], ["O", "8f", 0.1147, 0.2289, 0.4701]], "relaxed_in": "r²SCAN+U (U = 1.7 eV on Mn)", "starting_structure": "a calculated one from the Alexandria database"}, "ground_state": {"method": "r²SCAN+U", "program": "dft", "energy_above_hull_meV_per_atom": 166, "magnetic_order": "antiferromagnetic"}, "notes_on_the_results": {"notes": ["In the calculated order, spins are opposed in 3/4 of the Mn–Mn pairs at 5.04 Å and in all at 5.35 Å. The real crystal's pattern can be another.", "It isn't an altermagnet, since a translation takes one spin's atoms to the other's, which makes the two spins' bands the same at every k-point. None of the orders that were searched is one."]}}